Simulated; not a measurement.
{"formula": "ZrO2", "space_group": "P2_1/c", "property": "large polarons", "method": {"name": "r²SCAN, by Fröhlich's model and Feynman's solution of it, from the band masses, the Born charges and the vibrations at Γ", "program": "dft", "known_error": "In our tests on six simple semiconductors and halides, the electrons' coupling lay within 20% of the value that follows from measurements in five (listed by Devreese, arXiv:cond-mat/0004497) and was half of it in CuCl (whose measured phonon we took from memory), and holes, edges of d or f bands and compounds of Pb, Bi or Po weren't tested."}, "notes": ["Masses are in electron masses, at the polar phonons' energy from each band edge, and α is the Fröhlich coupling. The model leaves out short-range forces, which can trap a carrier whatever its α.", "Here k is in the reciprocal vectors of the cell that is given.", "The remaining notes are on the crystal's structure and ground state.", "The gap in r²SCAN is typically 20 to 30% too narrow, by our tests."], "values": {"electron_frohlich_coupling": 2.98, "electron_polaron_binding_meV": 258, "electron_polaron_mass_m_e": 4.5, "hole_frohlich_coupling": null, "hole_polaron_binding_meV": null, "hole_polaron_mass_m_e": null, "mean_longitudinal_polar_phonon_meV": 84}, "structure": {"cell": {"a": 5.154, "b": 5.226, "c": 5.332, "beta": 99.41}, "sites": [["Zr", "4e", 0.2239, 0.0422, 0.2903], ["O", "4e", 0.0503, 0.7428, 0.5224], ["O", "4e", 0.4313, 0.1673, 0.6551]], "relaxed_in": "r²SCAN", "starting_structure": "a measured one from the Crystallography Open Database"}, "ground_state": {"method": "r²SCAN", "program": "dft", "energy_above_hull_meV_per_atom": 0, "magnetic_order": "none"}, "notes_on_the_results": {"notes": ["ε∞ is 4.86 and ε₀ is 20.1, and 1/ε∞ − 1/ε₀, as a mean over directions, is 0.156. The longitudinal polar modes that screen most lie between 69 and 98 meV.", "Electrons, at the zone-boundary point k = (0.5, 0, 0): the conductivity mass is 1.9, and α uses ⟨√m⟩² = 2.2. Summed over the polar modes, α is 2.98, and with a mean phonon of 83 meV the length √(ħ/2mω) is 4.6 Å. The polaron is bound by 258 meV, and its mass is 4.5. With the band's anisotropy, the coupling adds to the polaron's mass, to first order, as α = 3.95 would in a round band. By direction and band, the masses run from about 1.0 to 12 or more, so one mass stands for them only roughly. So heavy a carrier, with so short a length, may really be a small polaron, which this model doesn't describe. Many carriers would lie further from the edge than the band was followed, so the conductivity mass and the polaron's mass are rough. The band is no ellipsoid, and by a rough estimate its warping could change the polaron's mass by a tenth to a fifth.", "Holes, at Γ: the conductivity mass is 2.7, and α uses ⟨√m⟩² = 3.2. Summed over the polar modes, α is 3.56, and with a mean phonon of 84 meV the length √(ħ/2mω) is 3.8 Å. The polaron is bound by 313 meV, and its mass is 7.6. With the band's anisotropy, the coupling adds to the polaron's mass, to first order, as α = 4.47 would in a round band. By direction and band, the masses run from about 1.5 to 18 or more, so one mass stands for them only roughly. So heavy a carrier, with so short a length, may really be a small polaron, which this model doesn't describe. Many carriers would lie further from the edge than the band was followed, so the conductivity mass and the polaron's mass are rough. The band is no ellipsoid, and by a rough estimate its warping could change the polaron's mass by over a fifth. None of these numbers for the holes counts as a value, since in r²SCAN another valley, or a flat stretch of the band, lies within 0.05 eV of their edge, and the model leaves that out.", "Each band within 0.12 eV of an edge is calculated out to 0.4 Å⁻¹ from it, and interpolated smoothly between the calculated directions. The conductivity mass is from the carriers' mean squared speed in those bands, by Boltzmann's weights. Their kT is set to two fifths of the phonons' energy, so that a parabolic band's current would be carried at that energy.", "For the coupling and the range of masses, a band is taken as a parabola in each direction, which understates α and the polaron's mass where it flattens further out. Where it doesn't reach the phonons' energy, the parabola is fitted where it comes nearest to that, and is rough. In the coupling, a split-off band counts by its Boltzmann factor at 300 K, or is left out if it's over 0.04 eV away and flat in some direction. A polaron's mass is the conductivity mass times the factor that Feynman's whole solution gives for the ellipsoid that best fits its band."]}, "run_times": {"this_property": ["r²SCAN DFPT Γ-point phonons, permittivity and Born charges with their ground state (12 atoms, 72 k-points, 288-point k-mesh for the field's response in a reduced basis): 5.0 min on 16 vCPUs (AMD EPYC).", "r²SCAN single point with band energies, 2 runs (12 atoms, 72 k-points, bands at 105 k-points): 8 s each on 4 vCPUs (AMD EPYC).", "Together these used 82 vCPU-minutes."]}}